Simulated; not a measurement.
{"formula": "La2NiPt3P4", "space_group": "P-4m2", "property": "relaxed structure and formation energy", "method": {"name": "r²SCAN", "program": "dft", "known_error": "On compounds other than oxides and halides in our tests, it missed measured formation enthalpies by 0.06 eV per atom and volumes by 1.6% on average. Its competing phases and elements may have used any of our builds. Put on one zero, their energies agreed within 0.13 meV per atom in nine of ten, but about one magnetic run in fifty ended in another state."}, "notes": ["A learned potential took the relaxation's first steps, and DFT finished it. No distortion of lower symmetry was looked for, except any that an order of spins or orbitals brings, so the crystal may be unstable against one.", "The values with spin–orbit coupling rest on a further run, with no atom moved. All the others leave it out.", "The hull is built from a list of measured and predicted phases of these elements, in the same method. Most of those were relaxed by a learned potential and then loosely by DFT, which in a few left the potential's cell as it was.", "In our tests the cohesive energies of 22 transition metals missed by 0.4 eV per atom on average, and a compound carries its elements' errors in proportion.", "The states at the Fermi level are averaged over about 0.1 eV.", "A label such as Pt1 counts that element's sites, in the structure's order.", "Our list of phases has no other structure of this formula, so none was compared."], "values": {"formation_energy_eV_per_atom": -1.114, "energy_above_hull_meV_per_atom": 95, "cohesive_energy_eV_per_atom": 5.42, "band_gap_eV": 0.0, "states_at_fermi_level_per_eV_per_atom": 0.31, "unenhanced_sommerfeld_coefficient_mJ_per_K2_per_mol_of_atoms": 0.73, "density_g_per_cm3": 9.91, "volume_Å3_per_atom": 17.52, "magnetic_order": "none", "formation_energy_with_spin_orbit_eV_per_atom": -1.105, "band_gap_with_spin_orbit_eV": 0.0, "states_at_fermi_level_with_spin_orbit_per_eV_per_atom": 0.32, "dimensions_of_bonding": 3, "is_polar": false, "nearest_neighbours_Å": {"Pt–P": 2.41, "Ni–P": 2.46, "La–Ni": 3.19}, "neighbours": {"La": "2 Ni at 3.19 Å, 7 Pt (2 at 3.19, 4 at 3.31 and 1 at 3.47 Å) and 8 P (4 at 3.21 and 4 at 3.26 Å) [1 more P at 3.54 Å]", "Ni": "4 P at 2.46 Å, 4 Pt at 3.04 Å and 4 La at 3.19 Å [NiP₄ tetrahedron, angles 104 to 122°]", "Pt1": "4 P at 2.46 Å, 4 Ni at 3.04 Å and 4 La at 3.19 Å [PtP₄ tetrahedron, angles 104 to 122°]", "Pt2": "5 P (4 at 2.41 and 1 at 2.47 Å) and 5 La (4 at 3.31 and 1 at 3.47 Å) [distorted PtP₅ square pyramid]", "P1 and P2": "4 Pt at 2.41 Å and 4 La at 3.21 Å", "P3": "2 Ni at 2.46 Å, 3 Pt (2 at 2.46 and 1 at 2.47 Å) and 4 La at 3.26 Å"}, "shortest_distances_of_other_pairs_Å": {"Pt–Pt": 3.73}, "lowest_mixture_of_other_formulas": [{"formula": "LaPtP", "space_group": "P6_3/mmc", "share_of_atoms": 0.38, "formation_energy_eV_per_atom": -1.553, "structure_is_from": "the Materials Project"}, {"formula": "La2Pt4P3", "space_group": "I-4m2", "share_of_atoms": 0.24, "formation_energy_eV_per_atom": -1.27, "structure_is_by_analogy": true}, {"formula": "PtP2", "space_group": "Pa-3", "share_of_atoms": 0.2, "formation_energy_eV_per_atom": -0.794, "structure_is_from": "the Materials Project"}, {"formula": "LaNi5P3", "space_group": "Cmcm", "share_of_atoms": 0.18, "formation_energy_eV_per_atom": -0.864, "structure_is_from": "the Materials Project"}], "energy_above_that_mixture_meV_per_atom": 95}, "structure": {"cell": {"a": 4.3, "c": 9.474}, "sites": [["La", "2g", 0, 0.5, 0.2483], ["Ni", "1a", 0, 0, 0], ["Pt", "1b", 0.5, 0.5, 0], ["Pt", "2g", 0, 0.5, 0.6144], ["P", "1c", 0.5, 0.5, 0.5], ["P", "1d", 0, 0, 0.5], ["P", "2g", 0, 0.5, 0.8746]], "relaxed_in": "r²SCAN", "before_relaxation": {"source": "a calculated one from the Alexandria database", "space_group": "P-4m2", "cell": {"a": 4.304, "c": 9.561}, "sites": [["La", "2g", 0, 0.5, 0.2488], ["Ni", "1a", 0, 0, 0], ["Pt", "1b", 0.5, 0.5, 0], ["Pt", "2g", 0, 0.5, 0.6165], ["P", "1c", 0.5, 0.5, 0.5], ["P", "1d", 0, 0, 0.5], ["P", "2g", 0, 0.5, 0.8738]]}}, "notes_on_the_results": {"notes": ["Through its 8 P, La shares faces with 4 La and 5 Pt, edges with 4 La, 2 Ni and 2 Pt, and corners with 4 La, 4 Ni and 8 Pt. Through its 4 P, Ni shares edges with 4 La and 4 Pt, and corners with 8 La, 4 Ni (Ni–P–Ni 122°) and 4 Pt. Through its 4 P, Pt1 shares edges with 4 La and 4 Ni, and corners with 8 La and 8 Pt (Pt–P–Pt 119 to 122°). Through its 5 P, Pt2 shares faces with 5 La, edges with 4 Pt, and corners with 4 La, 2 Ni and 6 Pt (Pt–P–Pt 119 to 126°).", "The formation energy is relative to double hcp La, ferromagnetic fcc Ni, fcc Pt and black P (measured enthalpies usually start from red P or else from white P, which lies higher).", "No lower state came from starting with parallel or opposed spins."]}, "run_times": {"relaxation_and_ground_state": ["The learned potential PET-OMat, first guess at the structure, which DFT may not use (10 atoms): 11 s on 4 vCPUs (AMD EPYC).", "r²SCAN single point, 11 runs: from 12 s (10 atoms, 196 k-points, light settings) to 60 s (20 atoms, 98 k-points, spin-polarised, light settings) on 4 vCPUs (AMD EPYC), summing to 4.7 min.", "r²SCAN single point, 2 runs (20 atoms, spin-polarised, light settings): 10 s (100 k-points) and 27 s (128 k-points) on 16 vCPUs (AMD EPYC).", "r²SCAN relaxation (10 atoms, 216 k-points, 5 steps): 29 s on 4 vCPUs (AMD EPYC).", "r²SCAN relaxation (10 atoms, 486 k-points, 4 steps): 14 s on 16 vCPUs (AMD EPYC).", "r²SCAN single point with band energies (10 atoms, 294 k-points, bands at 126 k-points): 15 s on 16 vCPUs (AMD EPYC).", "r²SCAN single point with density of states (10 atoms, 147 k-points, 1,176-point k-mesh for the density of states): 23 s on 4 vCPUs (AMD EPYC).", "r²SCAN+SOC single point with density of states (10 atoms, 147 k-points, 1,176-point k-mesh for the density of states): 30 s on 16 vCPUs (AMD EPYC).", "Together these used 49 vCPU-minutes."]}}